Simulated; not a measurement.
{"formula": "AgInO2", "space_group": "P6_3/mmc", "property": "infrared spectrum", "method": {"name": "r²SCAN, from the harmonic vibrations at Γ and the Born charges", "program": "dft", "known_error": "In our tests of r²SCAN on 200 measured infrared and Raman lines of 41 crystals, half of the frequencies were within 1.6% and nine in ten within 7%, soft ones worst, but no intensity was compared with a measurement."}, "notes": ["By symmetry, the optical modes are A1g + E1g + 2E2g, seen in Raman spectra alone; 2A2u + 2E1u, seen in infrared spectra alone; and 2B1g + 2B2u + 2E2u, seen in neither.", "The lines are at their harmonic, transverse frequencies. Stability away from Γ wasn't calculated. Only some are described one by one, mostly the strongest. Intensities are areas, averaged over directions and for a mole of the formula as it's written. A relative one has the largest as 100, and is null where symmetry forbids the line. Brackets give the direction of the field that is absorbed. Only the main shares of the kinetic energy are given. A line with no motion named may still stretch bonds.", "The remaining notes are on the crystal's structure and ground state.", "r²SCAN puts Cu's and Ag's filled d levels too high, so such a compound's gap is typically 0.8 to 1.5 eV too narrow, and can close."], "values": {"infrared_active_lines": 4, "strongest_line_cm-1": 364, "its_intensity_km_per_mol": 1177, "total_intensity_km_per_mol": 1958, "highest_polar_longitudinal_frequency_cm-1": 640, "lines": [{"frequency_cm-1": 25, "symmetry": "E2u", "relative_intensity": null, "raman_active": false, "kinetic_energy": "In 79%, O 21%"}, {"frequency_cm-1": 364, "symmetry": "E1u (⊥ c)", "relative_intensity": 100, "raman_active": false, "kinetic_energy": "O 81%, In 18%", "motion": "stretches In–O"}, {"frequency_cm-1": 523, "symmetry": "A2u (∥ c)", "relative_intensity": 66, "raman_active": false, "kinetic_energy": "O 87%", "motion": "stretches Ag–O and In–O"}, {"frequency_cm-1": 648, "symmetry": "B1g", "relative_intensity": null, "raman_active": false, "kinetic_energy": "O 93%", "motion": "stretches Ag–O"}], "all_absorbing_lines_cm-1": [81, 239, 364, 523], "their_relative_intensities": [0, 1, 100, 66]}, "structure": {"cell": {"a": 3.284, "c": 12.634}, "sites": [["Ag", "2c", "1/3", "2/3", 0.25], ["In", "2a", 0, 0, 0], ["O", "4f", "1/3", "2/3", 0.085]], "relaxed_in": "r²SCAN", "starting_structure": "a calculated one from the Open Quantum Materials Database"}, "ground_state": {"method": "r²SCAN", "program": "dft", "energy_above_hull_meV_per_atom": 0, "magnetic_order": "none"}, "notes_on_the_results": {"notes": ["The Born charges, as means over directions and each element's atoms, are 0.99 for Ag, 3.24 for In and −2.12 for O."]}, "run_times": {"this_property": ["r²SCAN DFPT Γ-point phonons, permittivity and Born charges with their ground state (8 atoms, 192 k-points, 256-point k-mesh for the field's response in a reduced basis): 2.4 min on 16 vCPUs (Intel Xeon)."]}}